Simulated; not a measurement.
{"formula": "SrPd5", "space_group": "P6/mmm", "property": "phonon-limited electrical resistivity", "method": {"name": "Harmonic phonons and their coupling to the electrons by linear response in r²SCAN, without spin–orbit coupling, and then the Boltzmann equation, whose result our own script scales to the converged plasma energy", "program": "dft", "known_error": "In our tests it gave 0.35 to 1.6 times the measured resistivities of 37 compounds, and typically 0.85 times."}, "notes": ["The mesh of phonons stands for a supercell 13 Å wide. The electrons' smearing of 0.4 eV, with which the phonons were calculated, can hide a weak charge-density wave. For the sums over the Fermi surface, the phonons and their coupling were interpolated onto a much denser mesh.", "The resistivity that is given without an axis is the inverse of the conductivity's mean over directions, the mean free path is a mean too, and the plasma energy a root mean square.", "Spin fluctuations are left out, and if they are strong here they would add to the resistivity.", "In our tests on 20 superconductors, λ in r²SCAN was typically 1.5 times the value inferred from experiment."], "caution": "Some of these results are doubtful; see the notes after them.", "structure": {"cell": {"a": 5.405, "c": 4.399}, "sites": [["Sr", "1a", 0, 0, 0], ["Pd", "2c", "1/3", "2/3", 0], ["Pd", "3g", 0.5, 0, 0.5]], "relaxed_in": "r²SCAN", "starting_structure": "a measured one from the Crystallography Open Database"}, "values": {"resistivity_300K_microohm_cm": 21, "resistivity_by_axis_300K_microohm_cm": {"a": 23, "c": 17}, "resistivity_rise_300K_percent_per_K": 0.35, "resistivity_77K_microohm_cm": 4.1, "resistivity_of_8nm_wire_along_best_of_three_axes_300K_microohm_cm": 23, "current_weighted_mean_free_path_300K_nm": 6.3, "drude_lifetime_300K_fs": 11, "electronic_thermal_conductivity_by_wiedemann_franz_300K_W_per_m_K": 36, "plasma_energy_eV": 4.7, "plasma_energy_by_axis_eV": {"a": 4.3, "c": 5.4}, "root_mean_square_fermi_speed_1e6_m_per_s": 0.42, "states_of_both_spins_at_fermi_level_per_eV_per_atom": 0.87, "electron_phonon_coupling_lambda": 0.37, "transport_electron_phonon_coupling": 0.4, "phonon_energy_below_which_half_of_the_transport_coupling_lies_meV": 10, "phonon_energy_below_which_half_of_the_resistivity_at_77K_lies_meV": 9.3}, "ground_state": {"method": "r²SCAN", "program": "dft", "energy_above_hull_meV_per_atom": 0, "magnetic_order": "none"}, "notes_on_the_results": {"notes": ["In μΩ cm, the resistivity is 1207 times the transport coupling, λ_tr, over the square of the plasma energy in eV, times 0.98 for how fully 300 K excites the phonons, and times 0.96 for the rest: the current favours the states that scatter least, and the bands change within kT of the Fermi level. The rise with temperature and the value at 77 K are by Ziman's formula, which at 77 K lay 10 to 80% above the full Boltzmann equation in our tests.", "The wire is a square one along c, the best of three directions at right angles, whose walls scatter every electron diffusely. Wires in other directions may differ: in our two tests on cubic metals, they gave up to 7% more in NiAl, and about twice as much in ReO₃.", "The mean free path isn't scaled to the converged plasma energy, and its convergence with the mesh for the Fermi surface wasn't checked. With an eighth of the points on the mesh for the Fermi surface, the resistivity comes out within 1%, and the wire's differs by under 1%. The full mesh's density of states is within 3% of the converged one. The phonons' own mesh wasn't refined. The phonons were calculated directly at none of the wavevectors that would double the primitive cell, so an instability there could be missed."]}, "run_times": {"this_property": ["r²SCAN single point, 2 runs (6 atoms): 5 s (150 k-points) and 8 s (891 k-points) on 4 vCPUs (AMD EPYC).", "r²SCAN relaxation (6 atoms, 441 k-points, 4 steps): 11 s on 4 vCPUs (AMD EPYC).", "r²SCAN DFPT electron–phonon coupling with its ground state, Boltzmann resistivity and Eliashberg equations (6 atoms, 9×9×9 k-mesh, 3×3×3 q-mesh, 20×20×20 fine k- and q-mesh): 6.4 min on 60 vCPUs (Intel Xeon).", "Together these used 6.5 vCPU-hours."]}}